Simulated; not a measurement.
{"formula": "Ba3PdP", "space_group": "P2_1/c", "property": "magnetic ground state among collinear orders", "method": {"name": "r²SCAN+rVV10", "program": "dft", "known_error": "On metals with no moment on V to Ni or in an f shell in our tests, it told rightly whether a magnet has a net moment or is an antiferromagnet in 4 of 7, gave moments to 7 of 18 that have no magnetic order, and made weak magnets' moments several times too large. Its competing phases and elements may have used any of our builds. Put on one zero, their energies agreed within 0.13 meV per atom in nine of ten, but about one magnetic run in fifty ended in another state."}, "notes": ["The moments are spins alone, and a site's is that within a sphere whose radius is about 0.4 of its atom's shortest bond.", "A label such as Ba1 counts that element's sites, in the structure's order.", "The polarisation is averaged over about 0.1 eV."], "caution": "Some of these results are doubtful; see the notes after them.", "structure": {"cell": {"a": 9.53, "b": 8.38, "c": 8.857, "beta": 98.73}, "sites": [["Ba", "4e", 0.0752, 0.0061, 0.2095], ["Ba", "4e", 0.2945, 0.1293, 0.5972], ["Ba", "4e", 0.374, 0.7019, 0.4841], ["Pd", "4e", 0.0528, 0.6664, 0.0167], ["P", "4e", 0.419, 0.0544, 0.2705]], "relaxed_in": "r²SCAN+rVV10", "starting_structure": "a calculated one from the Alexandria database"}, "values": {"magnetic_order": "ferromagnetic", "kind_of_order_is_decided_in_this_method": false, "net_moment_μB_per_formula_unit": 0.76, "magnetisation_T": 0.05, "site_moments_μB": {"Ba1": 0.05, "Ba2": 0.05, "Ba3": 0.04}, "spin_polarisation_at_fermi_level_percent": 54, "list_of_orders": [{"order": "parallel spins", "energy_meV_per_magnetic_atom": 0}, {"order": "no moments", "energy_meV_per_magnetic_atom": 22}]}, "ground_state": {"method": "r²SCAN+rVV10", "program": "dft", "energy_above_hull_meV_per_atom": 33}, "notes_on_the_results": {"notes": ["By their coarse meshes of k-points, the list's energies can be several meV off.", "The magnetic order is undecided, since a rougher run with opposed spins, which are slight within the atomic spheres, ended near or below parallel spins and wasn't followed up. The values are for the lowest of the other states. DFT often gives a metal weak moments that the real one lacks, so this one's may not be real.", "No state is clearly lower than this one, of those found from 11 collinear starts. The list's distances and energies, per Ba, are from rougher runs with fewer k-points, on the structure relaxed from parallel spins. With the two compared states relaxed and with the full k-points, the best other state lies 21 meV per Ba higher. Most of the moment lies outside the spheres of the atoms that count as magnetic, so these energies aren't couplings between those atoms' spins. One rougher run, whose opposed spins are slight within the atomic spheres, ended 0.7 meV per Ba above parallel spins, and isn't counted among the other states. So parallel spins may lead by less or not at all."]}}